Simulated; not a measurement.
{"formula": "BiIn2SbO8", "space_group": "Cmmm", "property": "phonon spectrum", "method": {"name": "harmonic phonons by finite displacements in r²SCAN", "program": "The DFT code for the forces and phonopy 4.13 for the interpolation, with our own scripts for the force constants and sums", "known_error": "In our tests of r²SCAN on insulators without moments, the highest optical frequency at Γ, without any longitudinal shift, was typically 1.3% from the measured one (91 crystals) and the entropy at 298 K 1.2% (62), with nine in ten within about 6 and 4%, but one soft polar mode was 30% too low."}, "notes": ["The force constants are from frozen waves at 8 distinct wavevectors, on a superlattice that is at least 13 Å across.", "The LO–TO splitting is from Born charges and ε∞ found by perturbation theory with r²SCAN.", "The optical frequencies at Γ are without the shift of the longitudinal modes.", "The sums over the modes are given whether or not the crystal survives to each temperature, and leave out anharmonicity and thermal expansion.", "An instability between the calculated wavevectors could be missed, as could a weak one to a uniform strain.", "The Debye temperature is that of a Debye spectrum with the same mean frequency, and can lie far from the usual one, which rests on the sound waves.", "The dispersion's lines are in the reciprocal axes of the conventional cell, and run from Γ up to the wave that doubles the primitive cell. A point with * is interpolated, which is least sure for the lowest branches, and can make a real mode imaginary. At ζ = 0 the longitudinal modes have their shift for that direction.", "Wavevectors q are in the reciprocal axes of the conventional cell.", "The vibrations are calculated without spin–orbit coupling, which can shift them with such heavy atoms.", "The remaining notes are on the crystal's structure and ground state.", "The gap of an oxide of Zn, Cd, In or tetravalent Sn in r²SCAN is often half the real one."], "structure": {"cell": {"a": 6.72, "b": 6.997, "c": 6.54}, "sites": [["Bi", "2a", 0, 0, 0], ["In", "4l", 0, 0.5, 0.2563], ["Sb", "2d", 0, 0, 0.5], ["O", "4g", 0.3039, 0, 0], ["O", "4h", 0.2911, 0, 0.5], ["O", "8n", 0, 0.1865, 0.2625]], "relaxed_in": "r²SCAN", "starting_structure": "a calculated one from the Alexandria database"}, "values": {"has_imaginary_modes": false, "highest_frequency_cm-1": 758, "optical_frequencies_at_gamma_cm-1": [88, 105, 108, 127, 140, 172, 174, 202, 206, 227, 246, 249, 258, 264, 270, 311, 347, 411, 427, 432, 482, 514, 515, 527, 543, 559, 562, 579, 599, 634, 639, 675, 735], "highest_longitudinal_frequency_at_gamma_cm-1": 738, "frequencies_at_zone_boundary_cm-1": {"q = (1, 0, 0)": [59, 61, 84, 84, 90, 117, 151, 156, 187, 188, 193, 200, 209, 236, 258, 259, 276, 279, 288, 360, 432, 435, 442, 482, 486, 498, 499, 515, 537, 553, 577, 638, 652, 658, 702, 750], "q = (1, 0, 1/2)": [60, 81, 93, 99, 148, 157, 164, 171, 174, 186, 188, 189, 203, 231, 234, 245, 255, 272, 288, 332, 441, 470, 482, 487, 488, 496, 498, 505, 534, 537, 580, 636, 655, 663, 706, 740], "q = (0, 0, 1/2)": [60, 76, 77, 86, 147, 151, 160, 167, 171, 174, 176, 189, 189, 201, 233, 235, 261, 301, 302, 337, 435, 479, 483, 494, 528, 530, 530, 531, 581, 591, 593, 602, 638, 640, 687, 732], "q = (1/2, 1/2, 0)": [82, 89, 108, 110, 126, 126, 132, 138, 162, 172, 184, 186, 216, 245, 248, 251, 285, 287, 327, 337, 399, 422, 456, 469, 481, 488, 490, 526, 544, 579, 602, 613, 638, 690, 711, 748], "q = (1/2, 1/2, 1/2)": [93, 116, 118, 125, 129, 138, 148, 149, 174, 174, 175, 200, 219, 227, 239, 242, 270, 276, 307, 311, 429, 447, 470, 477, 485, 488, 489, 495, 566, 570, 607, 616, 647, 698, 701, 735]}, "dispersion_cm-1": {"(ζ, 0, 0)": {"ζ = 0": [0, 0, 0, 88, 105, 108, 127, 140, 172, 174, 206, 227, 241, 246, 249, 258, 264, 270, 339, 347, 411, 427, 432, 482, 514, 515, 527, 543, 559, 562, 595, 599, 634, 675, 735, 738], "ζ = 1/2*": [47, 77, 94, 110, 116, 137, 138, 143, 160, 163, 190, 198, 219, 250, 252, 254, 278, 282, 326, 344, 398, 430, 452, 469, 491, 494, 509, 514, 547, 550, 594, 610, 644, 691, 708, 758], "ζ = 1": [59, 61, 84, 84, 90, 117, 151, 156, 187, 188, 193, 200, 209, 236, 258, 259, 276, 279, 288, 360, 432, 435, 442, 482, 486, 498, 499, 515, 537, 553, 577, 638, 652, 658, 702, 750]}, "(0, ζ, 0)": {"ζ = 0": [0, 0, 0, 88, 108, 109, 127, 140, 172, 198, 202, 227, 231, 249, 258, 264, 270, 282, 311, 347, 411, 427, 432, 487, 514, 515, 527, 559, 562, 579, 599, 634, 635, 639, 675, 735], "ζ = 1/2*": [40, 60, 94, 99, 116, 127, 129, 137, 167, 173, 199, 206, 215, 245, 255, 262, 283, 284, 293, 355, 415, 434, 438, 468, 476, 507, 532, 536, 562, 576, 578, 638, 640, 661, 691, 741], "ζ = 1": [59, 61, 84, 84, 90, 117, 151, 156, 187, 188, 193, 200, 209, 236, 258, 259, 276, 279, 288, 360, 432, 435, 442, 482, 486, 498, 499, 515, 537, 553, 577, 638, 652, 658, 702, 750]}, "(0, 0, ζ)": {"ζ = 0": [0, 0, 0, 88, 105, 108, 130, 140, 172, 174, 202, 206, 227, 246, 249, 258, 264, 271, 311, 347, 427, 432, 482, 514, 515, 527, 543, 559, 562, 579, 599, 602, 639, 647, 675, 735], "ζ = 1/4*": [35, 46, 88, 94, 102, 108, 154, 156, 173, 174, 195, 196, 200, 228, 241, 258, 259, 286, 306, 343, 431, 450, 482, 517, 519, 520, 539, 545, 578, 580, 596, 604, 638, 643, 682, 733], "ζ = 1/2": [60, 76, 77, 86, 147, 151, 160, 167, 171, 174, 176, 189, 189, 201, 233, 235, 261, 301, 302, 337, 435, 479, 483, 494, 528, 530, 530, 531, 581, 591, 593, 602, 638, 640, 687, 732]}}, "density_of_states": {"bin_width_cm-1": 40, "percent_of_modes": [0, 3, 9, 10, 10, 5, 11, 4, 3, 0, 4, 7, 9, 5, 4, 5, 3, 4, 3]}, "mean_frequency_cm-1": 353, "mean_frequency_by_element_cm-1": {"Bi": 155, "In": 176, "Sb": 230, "O": 437}, "debye_temperature_of_the_mean_frequency_K": 676, "widest_gap_cm-1": 37, "branch_groups": [{"branches": 20, "range_cm-1": [0, 360], "kinetic_energy_percent": {"O": 43, "In": 29, "Bi": 14, "Sb": 14}}, {"branches": 16, "range_cm-1": [397, 758], "kinetic_energy_percent": {"O": 96}}], "zero_point_energy_meV_per_atom": 65.6, "vibrational_free_energy_meV_per_atom": {"50 K": 65, "100 K": 64, "200 K": 54, "298 K": 37, "600 K": -51, "1000 K": -224}, "vibrational_entropy_J_per_K_mol_atoms": {"50 K": 1.3, "100 K": 5.2, "200 K": 13.3, "298 K": 20.1, "600 K": 35.1, "1000 K": 47.3}, "isochoric_heat_capacity_J_per_K_mol_atoms": {"50 K": 3.1, "100 K": 8.3, "200 K": 15.2, "298 K": 19.1, "600 K": 23.1, "1000 K": 24.3}, "isochoric_specific_heat_at_298_K_J_per_g_K": 0.333, "mean_on_site_force_constant_N_per_m": {"Bi": 442, "In": 272, "Sb": 513, "O": 211}, "rms_displacement_along_one_axis_at_298_K_Å": {"Bi": 0.061, "In": 0.065, "Sb": 0.057, "O": 0.085}, "rms_displacement_along_one_axis_at_0_K_Å": {"Bi": 0.027, "In": 0.032, "Sb": 0.029, "O": 0.057}, "rms_displacement_by_axis_at_298_K_Å": {"Bi": {"a": 0.054, "b": 0.074, "c": 0.051}, "In": {"a": 0.068, "b": 0.07, "c": 0.055}, "Sb": {"a": 0.054, "b": 0.065, "c": 0.05}, "O": {"a": 0.085, "b": 0.098, "c": 0.068}}}, "ground_state": {"method": "r²SCAN", "program": "dft", "energy_above_hull_meV_per_atom": 31, "magnetic_order": "none"}, "notes_on_the_results": {"notes": ["The zone's boundary is listed only where a wave doubles the cell. The softest mode there has 71% of its kinetic energy on Bi, 19% on In and 11% on O, and moves the atoms mostly along b. Bi moves furthest."]}, "run_times": {"this_property": ["r²SCAN single point (12 atoms, 432 k-points): 22 s on 4 vCPUs (AMD EPYC).", "r²SCAN single point, 76 runs: from 15 s (12 atoms, 432 k-points) to 3.8 min (48 atoms, 108 k-points) on 16 vCPUs, summing to 74 min.", "r²SCAN DFPT permittivity and Born charges with their ground state (12 atoms, 256 k-points, further k-points of its own for the field's response): 80 s on 16 vCPUs (AMD EPYC).", "phonopy, phonon spectrum and thermal properties from given force constants (12 atoms): 2 s on 4 vCPUs (AMD EPYC).", "phonopy, phonon density of states from given force constants (12 atoms): 2 s on 4 vCPUs (AMD EPYC).", "phonopy, phonon dispersion from given force constants (12 atoms): 2 s on 4 vCPUs (AMD EPYC).", "Together these used 20 vCPU-hours."]}}